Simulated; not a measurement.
{"formula": "V3TeCl7", "space_group": "P3m1", "property": "band gap", "method": {"name": "HSE06, without phonons or spin–orbit coupling, but for the values that name the coupling", "program": "dft", "known_error": "In our tests on 44 magnetic insulators of 3d metals, HSE06 missed the measured gap, mostly an edge of absorption, by 0.7 eV on average, and was usually too wide."}, "notes": ["Whether the gap is direct is judged in the zone of the magnetic cell, which is twice as large as the crystal's primitive cell and folds its bands.", "HSE06 can hold up moments and open a false gap in a compound that is really a metal, as many with one d electron or a mixed valence are.", "That is with the moments along c, and is only an estimate, since a magnet's band edges may be other states in the two methods.", "The remaining notes are on the crystal's structure and ground state.", "r²SCAN+U+rVV10 can choose the wrong magnetic order, or give one to a crystal that really has none."], "caution": "The crystal's structure or ground state is in some doubt; see the notes after the results.", "structure": {"cell": {"a": 7.121, "c": 6.113}, "sites": [["V", "3d", 0.1646, 0.8354, 0], ["Te", "1a", 0, 0, 0.2897], ["Cl", "1b", "1/3", "2/3", 0.7637], ["Cl", "3d", 0.4933, 0.5067, 0.2074], ["Cl", "3d", 0.8408, 0.1592, 0.7838]], "relaxed_in": "r²SCAN+U+rVV10 (U = 1 eV on V)", "starting_structure": "a calculated one, made by putting other elements into a structure from the Materials Project or the Crystallography Open Database and relaxing it with the learned potential PET-OMat"}, "values": {"band_gap_eV": 2.22, "gap_type": "indirect, but nearly direct", "least_direct_gap_eV": 2.24, "band_gap_with_spin_orbit_eV": 2.14, "sizes_of_the_largest_moments_within_atomic_spheres_μB": {"V": 1.81, "Te": 0.13}}, "ground_state": {"method": "r²SCAN+U+rVV10", "program": "dft", "energy_above_hull_meV_per_atom": 143, "band_gap_eV": 1.06, "band_gap_with_spin_orbit_eV": 0.98, "magnetic_order": "antiferromagnetic"}, "notes_on_the_results": {"notes": ["The gap with spin–orbit coupling is HSE06's, less the 0.08 eV that the coupling takes from the gap in r²SCAN+U+rVV10 on this structure.", "The remaining notes are on the crystal's structure and ground state.", "Another structure of this formula, one built by analogy with a form of Nb₃TeCl₇, in space group P-3m1, lies 6 meV per atom below the crystal.", "In its magnetic order, a distortion shifts atoms by up to 0.01 Å, which is averaged out in the structure that is given."]}, "run_times": {"this_property": ["HSE06 single point with band energies (22 atoms, 18 k-points, bands at 7 k-points, spin-polarised): 4.6 min on 16 vCPUs (Intel Xeon)."]}}